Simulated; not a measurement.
{"material": "ZrO2 with Ge on 6.25% of the cation sites, with the dopants filling adjacent cation planes in turn, normal to the polar phase's c axis, stress-free", "series": ["ZrO2 with 2 Ge on cation sites, in a cell of 32 formula units, stress-free: the dopants' arrangement changes", "ZrO2 with 2 X on cation sites, in a cell of 32 formula units, with the dopants filling adjacent cation planes in turn, normal to the polar phase's c axis, stress-free: the element X changes", "ZrO2 with n Ge on cation sites, in a cell of 32 formula units, with the dopants filling adjacent cation planes in turn, normal to the polar phase's c axis, stress-free: the number n changes"], "method": "Plane-wave PAW DFT in our DFT code, with static nuclei, in a neutral periodic cell of 32 formula units, Zr30Ge2O64. Structures were searched with the learned potential PET-MAD, which also proposed the steps, and relaxed on r²SCAN+rVV10's forces at the k-point (¼, ¼, ¼). Values in r²SCAN, PBEsol and LDA are each relaxed again in that functional, on its own lattice, and HSE06's are single points on the r²SCAN+rVV10 structures. Energies, gaps and charges are taken on four k-points that include Γ, after a search for lower electronic states, which also tries spin in the main method, and in the others if the gap is narrow. A gap is between the last filled and the first empty level there, a defect's included. The smooth cutoff is centred at 570 eV, or 510 eV in HSE06. The cell's edges are free and its angles held, but for the monoclinic phase's own. The polar phase's long axis is a, its polar and spacer layers alternate along b, and its polar axis is c. Space groups are those of the pure oxides. Each phase was tested for a plateau by relaxing its atoms further, towards 0.001 eV/Å, and then its cell if they moved, and any fall of over 0.5 meV per formula unit was kept. Coordinations are Hoppe's effective ones, with their weighted bond lengths. The search for the tetragonal phase leans against forms in which Hf and Zr lose their eighth bond, and of two searches for a sevenfold phase, one that keeps it whole is preferred to one that half collapses. Two cells' levels are lined up by the mean electrostatic potential at their O atoms. There is no vibrational, surface or interface energy.", "known_errors": ["The checks against measurements give mean differences, for r²SCAN+rVV10 unless another method is named. Our marks were set beforehand. A value's is in brackets, and changes between compositions or stresses have to be within 50% of their size, with 80% going the right way.", "The polar phase's lattice constants, against measured ones of HfO2 with Ce, Y or Zr and of ZrO2: 0.6% off on 16 values (mark 1%). This met our marks.", "The HSE06 gap, against a film of Hf0.5Zr0.5O2: 6% too high on 1 value (mark 10%). This met our marks.", "The tetragonal phase's energy over the monoclinic's at 0 K, against the heats of that change in hot HfO2 and ZrO2: 28% too high on 2 values (mark 30%); the change is 98% off. This missed our marks.", "Whether the dopants with which one lab found a high remanent polarisation (Y, La, Sr, Ba, Nd, Sm and Er) favour polar over monoclinic HfO2, at 6.25%, more than those with a low one (Al, Ga, In, Mg, Co and Ni): 42 of 42 pairs go the right way. This met our marks. The order within either group wasn't tested.", "Which way HfO2's phases move with more Y, Sr, Ba, Mg or Ce, against experiment: 5 of 6 go the right way. This met our marks. The wrong one is Mg's.", "Other dopants weren't checked, nor the effects of vacancies or strain.", "VASP's r²SCAN+rVV10 differs by 6% on 23 energies (of 36 meV per formula unit on average).", "In undoped crystals, on 33 energies (of 47 meV per formula unit on average), the differences from the RPA are 6% for r²SCAN+rVV10, 33% for r²SCAN, 13% for PBEsol, 35% for LDA and 50% for HSE06.", "A doped cell's stress-free phases are searched twice, the second time harder. So a lower form may remain.", "Another quasi-random arrangement of the dopants changed 84 energies between phases by 24% on average, and 28 meV per formula unit at most."], "energy_over_the_polar_phase_meV_per_formula_unit": {"monoclinic (P2₁/c)": {"r²SCAN+rVV10": -29.0, "r²SCAN": -42.7, "PBEsol": -47.0, "LDA": -36.2, "HSE06": -55.3, "methods_agree_on_the_sign": "yes"}, "antipolar orthorhombic (Pbca)": {"r²SCAN+rVV10": 22.5, "r²SCAN": 31.3, "PBEsol": 19.9, "LDA": 14.1, "HSE06": 37.8, "methods_agree_on_the_sign": "yes"}, "tetragonal (P4₂/nmc)": {"r²SCAN+rVV10": -27.9, "r²SCAN": -21.5, "PBEsol": -22.7, "LDA": -42.1, "HSE06": -19.3, "methods_agree_on_the_sign": "yes"}}, "lowest_of_these": {"r²SCAN+rVV10": "monoclinic or tetragonal (within 2 meV)", "r²SCAN": "monoclinic", "PBEsol": "monoclinic", "LDA": "tetragonal", "HSE06": "monoclinic"}, "changes": {"from": "ZrO2 with Ge on 6.25% of the cation sites, stress-free", "the polar phase's own energy, in meV per formula unit": {"r²SCAN+rVV10": -1.0, "r²SCAN": -1.5, "PBEsol": -0.6, "LDA": -0.6, "HSE06": -2.4, "methods_agree_on_the_sign": "too close to tell"}, "the monoclinic (P2₁/c) phase's energy over the polar phase's, in meV per formula unit": {"r²SCAN+rVV10": -0.8, "r²SCAN": -0.3, "PBEsol": -1.1, "LDA": -1.5, "HSE06": 0.5, "methods_agree_on_the_sign": "too close to tell"}, "the antipolar orthorhombic (Pbca) phase's energy over the polar phase's, in meV per formula unit": {"r²SCAN+rVV10": 9.0, "r²SCAN": 9.4, "PBEsol": 7.2, "LDA": 7.6, "HSE06": 10.6, "methods_agree_on_the_sign": "yes"}, "the tetragonal (P4₂/nmc) phase's energy over the polar phase's, in meV per formula unit": {"r²SCAN+rVV10": -8.0, "r²SCAN": -6.6, "PBEsol": -7.2, "LDA": -8.9, "HSE06": -5.8, "methods_agree_on_the_sign": "yes"}, "the polar phase's gap, in eV": {"r²SCAN+rVV10": -0.02, "r²SCAN": -0.02, "PBEsol": 0.06, "LDA": 0.06, "HSE06": -0.01, "methods_agree_on_the_sign": "too close to tell"}, "the polar phase's last filled and first empty levels, in eV": {"HSE06": [0.08, 0.07]}}, "phases": {"polar orthorhombic (Pca2₁)": {"search": "PET-MAD relaxed 51 starts, of which 50 kept this phase, and r²SCAN+rVV10 refined 4.", "r²SCAN+rVV10": {"a_b_c_A": [5.295, 5.051, 5.068], "volume_per_cation_site_A3": 33.88, "by_element": {"Ge": {"coordination": 4.7, "bond_A": 1.867, "bader_charge_e": 2.5}, "Zr": {"coordination": 6.5, "bond_A": 2.135, "bader_charge_e": 2.69}, "O": {"coordination": 3.1, "bond_A": 2.11, "bader_charge_e": -1.34}}, "mean_anion_shifts_from_fluorite_A": {"tetragonal_along_a": 0.381, "polar_along_c": 0.227, "antipolar_along_c": 0.239}, "rms_shift_from_the_pure_phase_A": 0.15}, "r²SCAN": {"a_b_c_A": [5.316, 5.063, 5.08]}, "PBEsol": {"a_b_c_A": [5.277, 5.037, 5.059]}, "LDA": {"a_b_c_A": [5.226, 5.002, 5.021]}, "gap_eV": {"r²SCAN+rVV10": 4.29, "r²SCAN": 4.32, "PBEsol": 3.72, "LDA": 3.73, "HSE06": 5.43}}, "monoclinic (P2₁/c)": {"search": "PET-MAD relaxed 51 starts, of which 51 kept this phase, and r²SCAN+rVV10 refined 2.", "r²SCAN+rVV10": {"a_b_c_A": [5.348, 5.124, 5.154], "angles_deg": [90.0, 90.0, 98.8], "volume_per_cation_site_A3": 34.9, "by_element": {"Ge": {"coordination": 5.6, "bond_A": 1.919, "bader_charge_e": 2.52}, "Zr": {"coordination": 6.5, "bond_A": 2.133, "bader_charge_e": 2.68}, "O": {"coordination": 3.3, "bond_A": 2.118, "bader_charge_e": -1.34}}}, "r²SCAN": {"a_b_c_A": [5.367, 5.139, 5.163], "angles_deg": [90.0, 90.0, 98.9]}, "PBEsol": {"a_b_c_A": [5.324, 5.114, 5.159], "angles_deg": [90.0, 90.0, 99.1]}, "LDA": {"a_b_c_A": [5.269, 5.073, 5.131], "angles_deg": [90.0, 90.0, 99.1]}, "gap_eV": {"r²SCAN+rVV10": 4.05, "r²SCAN": 4.1, "PBEsol": 3.41, "LDA": 3.37, "HSE06": 5.13}, "last_filled_and_first_empty_levels'_shifts_from_the_polar_phase_eV": {"HSE06": [0.0, -0.31]}}, "antipolar orthorhombic (Pbca)": {"search": "PET-MAD relaxed 51 starts, of which 51 kept this phase, and r²SCAN+rVV10 refined 6.", "r²SCAN+rVV10": {"a_b_c_A": [5.237, 5.016, 5.069], "volume_per_cation_site_A3": 33.29, "by_element": {"Ge": {"coordination": 5.8, "bond_A": 1.954, "bader_charge_e": 2.48}, "Zr": {"coordination": 6.8, "bond_A": 2.146, "bader_charge_e": 2.69}, "O": {"coordination": 3.4, "bond_A": 2.129, "bader_charge_e": -1.34}}}, "r²SCAN": {"a_b_c_A": [5.246, 5.029, 5.084]}, "PBEsol": {"a_b_c_A": [5.226, 5.007, 5.059]}, "LDA": {"a_b_c_A": [5.188, 4.971, 5.017]}, "gap_eV": {"r²SCAN+rVV10": 3.8, "r²SCAN": 3.79, "PBEsol": 3.15, "LDA": 3.22, "HSE06": 4.91}, "last_filled_and_first_empty_levels'_shifts_from_the_polar_phase_eV": {"HSE06": [0.05, -0.47]}}, "tetragonal (P4₂/nmc)": {"search": "PET-MAD relaxed 51 starts, of which 51 kept this phase, and r²SCAN+rVV10 refined 2.", "r²SCAN+rVV10": {"a_b_c_A": [5.195, 5.076, 5.064], "volume_per_cation_site_A3": 33.39, "by_element": {"Ge": {"coordination": 4.0, "bond_A": 1.789, "bader_charge_e": 2.49}, "Zr": {"coordination": 6.7, "bond_A": 2.151, "bader_charge_e": 2.7}, "O": {"coordination": 3.1, "bond_A": 2.108, "bader_charge_e": -1.34}}, "rms_shift_from_the_pure_phase_A": 0.16, "share_of_Hf_and_Zr_with_eight_bonds_of_those_that_vacancies_allow": 1}, "r²SCAN": {"a_b_c_A": [5.223, 5.084, 5.076]}, "PBEsol": {"a_b_c_A": [5.171, 5.067, 5.053]}, "LDA": {"a_b_c_A": [5.09, 5.041, 5.015]}, "gap_eV": {"r²SCAN+rVV10": 4.63, "r²SCAN": 4.64, "PBEsol": 4.06, "LDA": 4.05, "HSE06": 5.79}, "last_filled_and_first_empty_levels'_shifts_from_the_polar_phase_eV": {"HSE06": [-0.19, 0.17]}}, "non-polar orthorhombic (Pbcn)": {"search": "PET-MAD relaxed 51 starts, of which 49 kept this phase, and r²SCAN+rVV10 refined 2.", "not_found": "In r²SCAN+rVV10 it relaxed to a structure nearer to the tetragonal phase. It ended 0.16 Å rms from the pure tetragonal phase, with 0 atoms over 0.7 Å from its sites, and 7% of the way to the antipolar phase. That end lies at -27.9 meV per formula unit from the polar phase."}}, "r²SCAN+rVV10_structure_of_the_polar_phase": {"cell_A": [[10.589, 0.0, 0.0], [0.0, 10.102, 0.0], [0.0, 0.0, 10.136]], "fractional_positions": {"Ge": "0.0301 0.9995 0.0095; 0.7608 0.7574 0.0107", "Zr": "0.0147 0.0087 0.4958; 0.9887 0.2357 0.2420; 0.9786 0.2410 0.7491; 0.0151 0.5060 0.0048; 0.0106 0.5056 0.5055; 0.9897 0.7389 0.2500; 0.9807 0.7559 0.7599; 0.2406 0.0075 0.2508; 0.2296 0.0077 0.7512; 0.2631 0.2436 0.0017; 0.2659 0.2419 0.5006; 0.2382 0.5050 0.2535; 0.2311 0.5066 0.7471; 0.2618 0.7412 0.0006; 0.2621 0.7398 0.5005; 0.5097 0.0019 0.0019; 0.5162 0.0087 0.4985; 0.4913 0.2443 0.2488; 0.4849 0.2419 0.7485; 0.5111 0.5079 0.9942; 0.5180 0.5077 0.4964; 0.4861 0.7431 0.2498; 0.4806 0.7418 0.7456; 0.7386 0.0032 0.2451; 0.7339 0.0062 0.7502; 0.7614 0.2440 0.9970; 0.7669 0.2433 0.4949; 0.7409 0.5085 0.2439; 0.7333 0.5124 0.7526; 0.7657 0.7431 0.4994", "O": "0.1422 0.1345 0.1250; 0.1166 0.1423 0.3750; 0.1359 0.1449 0.6290; 0.0897 0.1275 0.8843; 0.0782 0.3978 0.1696; 0.1828 0.4080 0.4286; 0.0683 0.4054 0.6748; 0.1769 0.4012 0.9208; 0.1418 0.6394 0.1296; 0.1121 0.6391 0.3776; 0.1353 0.6434 0.6273; 0.1023 0.6421 0.8795; 0.0687 0.9043 0.1636; 0.1791 0.9031 0.4187; 0.0682 0.9066 0.6676; 0.1775 0.9074 0.9291; 0.3918 0.1092 0.1260; 0.3666 0.1077 0.3750; 0.3865 0.1065 0.6252; 0.3520 0.1101 0.8758; 0.3243 0.3434 0.1747; 0.4324 0.3428 0.4232; 0.3196 0.3430 0.6745; 0.4292 0.3418 0.9238; 0.3913 0.6092 0.1255; 0.3646 0.6083 0.3748; 0.3855 0.6059 0.6231; 0.3513 0.6076 0.8759; 0.3213 0.8446 0.1729; 0.4310 0.8423 0.4256; 0.3131 0.8435 0.6752; 0.4267 0.8420 0.9223; 0.6427 0.1392 0.1249; 0.6167 0.1406 0.3730; 0.6378 0.1420 0.6244; 0.6009 0.1290 0.8759; 0.5752 0.4104 0.1708; 0.6815 0.4055 0.4172; 0.5708 0.4053 0.6698; 0.6757 0.4024 0.9188; 0.6498 0.6496 0.1039; 0.6162 0.6402 0.3642; 0.6374 0.6418 0.6172; 0.5928 0.6255 0.8577; 0.5696 0.9075 0.1771; 0.6815 0.9051 0.4195; 0.5678 0.9054 0.6728; 0.6800 0.8894 0.9291; 0.9024 0.0993 0.1019; 0.8658 0.1073 0.3634; 0.8864 0.1079 0.6166; 0.8395 0.1346 0.8554; 0.8245 0.3370 0.1726; 0.9346 0.3415 0.4188; 0.8197 0.3506 0.6629; 0.9211 0.3626 0.9130; 0.8968 0.5964 0.1386; 0.8633 0.6068 0.3829; 0.8878 0.6105 0.6400; 0.8391 0.6477 0.8937; 0.8190 0.8344 0.1611; 0.9284 0.8478 0.4139; 0.8197 0.8481 0.6680; 0.9334 0.8824 0.9197"}}, "run_times": ["one phase's search with PET-MAD, and its r²SCAN+rVV10 relaxations in our DFT code, 10 runs (96 atoms): 161 to 691 s each on 8 vCPUs (AMD EPYC, Intel Xeon).", "tighter r²SCAN+rVV10 relaxations of the phases in our DFT code, 4 runs (96 atoms): 33 to 168 s each on 8 vCPUs (AMD EPYC, Intel Xeon).", "r²SCAN+rVV10 single points in our DFT code, with a search for lower electronic states and Bader charges (96 atoms): 2,579 s on 8 vCPUs (Intel Xeon).", "the phases, bands and saddle relaxed again in r²SCAN, in our DFT code, with steps from PET-MAD (96 atoms): 1,341 s on 8 vCPUs (AMD EPYC).", "tighter r²SCAN relaxations of the phases in our DFT code (96 atoms): 172 s on 8 vCPUs (AMD EPYC).", "r²SCAN single points in our DFT code, with a search for lower electronic states (96 atoms): 478 s on 8 vCPUs (AMD EPYC).", "the phases, bands and saddle relaxed again in PBEsol, in our DFT code, with steps from PET-MAD (96 atoms): 1,568 s on 8 vCPUs (AMD EPYC).", "tighter PBEsol relaxations of the phases in our DFT code (96 atoms): 843 s on 8 vCPUs (Intel Xeon).", "PBEsol single points in our DFT code, with a search for lower electronic states (96 atoms): 127 s on 8 vCPUs (AMD EPYC).", "the phases, bands and saddle relaxed again in LDA, in our DFT code, with steps from PET-MAD (96 atoms): 4,199 s on 8 vCPUs (Intel Xeon).", "tighter LDA relaxations of the phases in our DFT code (96 atoms): 468 s on 8 vCPUs (Intel Xeon).", "LDA single points in our DFT code, with a search for lower electronic states (96 atoms): 156 s on 8 vCPUs (AMD EPYC).", "HSE06 single points in our DFT code, with a search for lower electronic states (96 atoms): 4,095 s on 16 vCPUs (Intel Xeon)."]}